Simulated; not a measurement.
{"formula": "PdB2O4", "space_group": "I-42d", "property": "electric field gradients and quadrupole couplings", "method": {"name": "r²SCAN", "program": "dft", "known_error": "In our tests on 74 crystals, 83 quadrupole couplings of various elements lay typically 10% from the measured ones, and within 25% four times in five, though small ones can be far off."}, "notes": ["The gradients are for atoms at rest. Vzz is the tensor's principal value of largest size. A coupling is the size of eQVzz/h, for the isotope's tabulated quadrupole moment Q (Stone, IAEA, INDC(NDS)-0833, 2021). A site's number counts its element's sites in the structure's order.", "The remaining notes are on the crystal's structure and ground state.", "In our tests on compounds of Rh, Ir, Pd, Pt or Au with oxygen or a halogen, the gap in r²SCAN was typically 30 to 50% narrower than HSE06's, which may itself be too wide."], "caution": "Some of these results are doubtful; see the notes after them.", "structure": {"cell": {"a": 11.685, "c": 5.709}, "sites": [["Pd", "4a", 0, 0, 0], ["Pd", "8d", 0.4196, 0.25, 0.125], ["B", "8d", 0.9992, 0.25, 0.125], ["B", "16e", 0.1483, 0.6846, 0.4465], ["O", "8d", 0.2487, 0.25, 0.125], ["O", "8d", 0.5893, 0.25, 0.125], ["O", "16e", 0.0698, 0.6625, 0.248], ["O", "16e", 0.0736, 0.1872, 0.2913]], "relaxed_in": "r²SCAN", "starting_structure": "a measured one from the Crystallography Open Database"}, "values": {"sites": {"Pd1": {"Vzz_1e21_V_per_m2": null}, "Pd2": {"Vzz_1e21_V_per_m2": null}, "B1": {"Vzz_1e21_V_per_m2": 0.085, "asymmetry": 0.89, "Vzz_axis": "at 42° to its shortest bond (to O)", "isotope": "11B", "quadrupole_coupling_size_MHz": 0.084, "highest_NQR_line_MHz": 0.047}, "B2": {"Vzz_1e21_V_per_m2": -0.116, "asymmetry": 0.38, "Vzz_axis": "at 36° to its shortest bond (to O)", "isotope": "11B", "quadrupole_coupling_size_MHz": 0.114, "highest_NQR_line_MHz": 0.058}, "O1": {"Vzz_1e21_V_per_m2": -13.2, "asymmetry": 0.07, "isotope": "17O", "quadrupole_coupling_size_MHz": 8.17, "highest_NQR_line_MHz": 2.45}, "O2": {"Vzz_1e21_V_per_m2": -12.4, "asymmetry": 0.16, "isotope": "17O", "quadrupole_coupling_size_MHz": 7.67, "highest_NQR_line_MHz": 2.29}, "O3": {"Vzz_1e21_V_per_m2": -12.3, "asymmetry": 0.2, "isotope": "17O", "quadrupole_coupling_size_MHz": 7.64, "highest_NQR_line_MHz": 2.27}, "O4": {"Vzz_1e21_V_per_m2": -11.4, "asymmetry": 0.1, "isotope": "17O", "quadrupole_coupling_size_MHz": 7.03, "highest_NQR_line_MHz": 2.1}}}, "ground_state": {"method": "r²SCAN", "program": "dft", "energy_above_hull_meV_per_atom": 0, "magnetic_order": "none"}, "notes_on_the_results": {"notes": ["In 10²¹ V/m², Vzz comes out as −28.6 (asymmetry 0.00) at Pd1 and −23.9 (asymmetry 0.05) at Pd2. That isn't given as a value, since it's what is left of large parts that cancel, on which our codes have disagreed.", "By Löwdin's projections, B1's p orbital along the axis of Vzz holds 0.58 electrons, and the two across it 0.59 each on average; B2's p orbital along the axis of Vzz holds 0.59 electrons, and the two across it 0.59 each on average. These counts move charge from anions to cations, so they compare only between sites with like neighbours, and to about 0.03 electron. In our tests an imbalance of under 0.2 electron followed the gradient poorly.", "Where the asymmetry is near 1, Vzz's sign and axis say little."]}, "run_times": {"this_property": ["r²SCAN single point with electric field gradients (42 atoms, 160 k-points): 15 s on 16 vCPUs (AMD EPYC).", "r²SCAN single point (42 atoms, 160 k-points): 27 s on 16 vCPUs (AMD EPYC).", "Together these used 11 vCPU-minutes."]}}